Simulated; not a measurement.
{"formula": "MnIn6Cl8", "space_group": "R-3", "property": "relaxed structure and formation energy", "method": {"name": "r²SCAN+U+rVV10 (U = 1.7 eV on Mn)", "program": "dft", "known_error": "On oxides and halides with a U in our tests, it missed measured formation enthalpies by 0.03 eV per atom and volumes by 2% on average. Its competing phases and elements may have used any of our builds. Put on one zero, their energies agreed within 0.13 meV per atom in nine of ten, but about one magnetic run in fifty ended in another state."}, "notes": ["A learned potential took the relaxation's first steps, and DFT finished it. No distortion of lower symmetry was looked for, except any that an order of spins or orbitals brings, so the crystal may be unstable against one.", "The hull is built from a list of measured and predicted phases of these elements, in the same method. Most of those were relaxed by a learned potential and then loosely by DFT, which in a few left the potential's cell as it was.", "The energies of the metals with a U, and of O₂, F₂ and Cl₂, each have a shift that is fitted to measured formation enthalpies.", "A label such as Cl1 counts that element's sites, in the structure's order.", "The formation energy is relative to Mn's fitted energy, fcc In and Cl₂'s fitted energy.", "Our list of phases has no other structure of this formula, so none was compared.", "Its gap is called direct or indirect in the zone of the magnetic cell, which is twice as large as the crystal's primitive cell and folds its bands.", "In our tests on five chlorides and bromides, the gap in r²SCAN with a U was up to 1.5 eV too narrow.", "r²SCAN+U+rVV10 can choose the wrong magnetic order, or give one to a crystal that really has none."], "caution": "Some of these results are doubtful; see the notes after them.", "structure": {"cell": {"a": 9.311, "c": 17.229}, "sites": [["Mn", "3a", 0, 0, 0], ["In", "18f", 0.0103, 0.4039, 0.9124], ["Cl", "6c", 0, 0, 0.2769], ["Cl", "18f", 0.0352, 0.7959, 0.9175]], "relaxed_in": "r²SCAN+U+rVV10 (U = 1.7 eV on Mn)", "before_relaxation": {"source": "a calculated one from the Alexandria database", "space_group": "R-3", "cell": {"a": 9.621, "c": 17.854}, "sites": [["Mn", "3a", 0, 0, 0], ["In", "18f", 0.0272, 0.3965, 0.9212], ["Cl", "6c", 0, 0, 0.3069], ["Cl", "18f", 0.0135, 0.7874, 0.92]]}}, "values": {"formation_energy_eV_per_atom": -1.066, "energy_above_hull_meV_per_atom": 28, "band_gap_eV": 2.73, "gap_is_direct": false, "least_direct_gap_eV": 2.75, "density_g_per_cm3": 3.96, "volume_Å3_per_atom": 28.75, "magnetic_order": "antiferromagnetic", "kind_of_order_is_decided_in_this_method": true, "net_moment_μB_per_formula_unit": 0.0, "dimensions_of_bonding": 3, "is_polar": false, "nearest_neighbours_Å": {"Mn–Cl": 2.52, "In–Cl": 2.82}, "neighbours": {"Mn": "6 Cl at 2.52 Å [MnCl₆ octahedron]", "In": "6 Cl (3 at 2.82 to 2.99 and 3 at 3.38 to 3.55 Å) and 1 In at 3.56 Å [1 more Cl at 3.84 Å]", "Cl1": "3 In at 2.82 Å", "Cl2": "1 Mn at 2.52 Å and 3 In (1 at 2.89, 1 at 2.99 and 1 at 3.38 Å)"}, "lowest_mixture_of_other_formulas": [{"formula": "In7Cl9", "space_group": "Pa-3", "share_of_atoms": 0.593, "formation_energy_eV_per_atom": -1.074, "structure_is_from": "the Materials Project"}, {"formula": "MnInCl3", "space_group": "Pnma", "share_of_atoms": 0.333, "formation_energy_eV_per_atom": -1.373, "structure_is_by_analogy": true}, {"formula": "In", "share_of_atoms": 0.074}], "energy_above_that_mixture_meV_per_atom": 28}, "notes_on_the_results": {"notes": ["The crystal's relaxation moved far from the starting structure.", "Through its 6 Cl, Mn shares faces with 6 In, and corners with 12 In. Through its 6 Cl, In shares a face with 1 Mn, edges with 8 In, and corners with 2 Mn and 6 In (In–Cl–In 91 to 172°).", "The spins lie 7.9 Å or more apart and hardly couple, so they would be paramagnetic at all but the lowest temperatures.", "Occupations of the d shells' natural orbitals, out of 1 for each spin, with U = 1.7 eV on Mn: Mn, majority 1.00 × 3, 0.99 × 2 and minority 0.10 × 2, 0.03 × 3."]}, "run_times": {"relaxation_and_ground_state": ["The learned potential PET-OMat, first guess at the structure, which DFT may not use (15 atoms): 12 s on 4 vCPUs (AMD EPYC).", "r²SCAN+U+rVV10 single point, 3 runs (15 atoms, spin-polarised): from 6 s (3×3×3 k-mesh, light settings) to 8 s (32 k-points, light settings) on 4 vCPUs (AMD EPYC), summing to 22 s.", "r²SCAN+U+rVV10 single point, 3 runs (30 atoms, 16 k-points, spin-polarised, light settings): 12 to 18 s each on 16 vCPUs (Intel Xeon), summing to 48 s.", "r²SCAN+U+rVV10 relaxation, 4 runs (spin-polarised): from 18 s (15 atoms, 3×3×3 k-mesh, 7 steps) to 29 s (30 atoms, 4×4×4 k-mesh, 2 steps) on 16 vCPUs (Intel Xeon), summing to 87 s.", "r²SCAN+U+rVV10 single point with band energies, 3 runs (30 atoms, 4×4×4 k-mesh, spin-polarised): from 45 s (bands at 15 k-points) to 82 s (bands at 29 k-points) on 16 vCPUs (Intel Xeon), summing to 3.3 min.", "Together these used 91 vCPU-minutes."]}}